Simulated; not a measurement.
{"formula": "Rb2GdTmO4", "space_group": "P-3m1", "property": "refractive index and optical absorption", "method": {"name": "r²SCAN by independent particles, moved to HSE06's gap, without excitons, local fields, phonons or spin–orbit coupling", "program": "our DFT code", "known_error": "We have no test on magnets or with 4f electrons held in the core, and in our tests on 54 other crystals with direct gaps over 1.2 eV, it missed the refractive index measured below the gap by 3% on average."}, "notes": ["In a magnet one shift for all transitions is crude, and those within an ion's own shell, which colour many such crystals, are missing. The 4f electrons of Tm are held in the core, so every transition from or to them is missing, and the real crystal can absorb light below these onsets. r²SCAN misplaces the f levels of Gd, so the transitions from or to them are unreliable.", "Spin–orbit coupling, which is left out, may lower the onsets.", "The remaining notes are on the crystal's structure and ground state.", "Tm is calculated as trivalent, with its 4f electrons held in the core, so their moment and levels are left out. Its PAW file is pslibrary's, regenerated with an added f projector that was set by agreement with VASP.", "Tm's empty 4f level may really lie below the conduction band, and narrow the gap.", "The gap in r²SCAN is usually too narrow, unless a real 4f level lies inside it.", "r²SCAN can choose the wrong magnetic order, or give one to a crystal that really has none."], "caution": "Some of these results are doubtful; see the notes after them.", "values": {"refractive_index_at_long_wavelengths": 1.84, "electronic_permittivity": 3.4, "refractive_index_at_589_nm": 1.87, "refractive_index_at_589_nm_by_polarisation": {"across c": 1.89, "along c": 1.83}, "birefringence_at_long_wavelengths": 0.061, "birefringence_at_589_nm": 0.064, "abbe_number": 42, "onset_of_direct_absorption_at_1_per_μm_eV": 5.38, "onset_above_band_gap_eV": 0.18, "onset_of_direct_absorption_at_10_per_μm_eV": 5.67, "direct_absorption_at_589_nm_per_μm": 0, "efficiency_of_an_ideal_solar_cell_0.5_μm_thick_by_direct_absorption_percent": 0.0}, "structure": {"cell": {"a": 3.474, "c": 13.003}, "sites": [["Rb", "2d", "1/3", "2/3", 0.2529], ["Gd", "1a", 0, 0, 0], ["Tm", "1b", 0, 0, 0.5], ["O", "2d", "1/3", "2/3", 0.5848], ["O", "2d", "1/3", "2/3", 0.9086]], "relaxed_in": "r²SCAN", "starting_structure": "a calculated one from the Open Quantum Materials Database"}, "ground_state": {"method": "r²SCAN", "program": "our DFT code", "energy_above_hull_meV_per_atom": 7, "magnetic_order_without_the_4f_moments_of_Tm": "antiferromagnetic"}, "notes_on_the_results": {"notes": ["Every transition is moved up by 1.14 eV, which makes the least direct gap 5.22 eV, as in HSE06. That is also its band gap, to within 0.02 eV.", "The transition across r²SCAN's least direct gap is weak: its Kane energy 2|p|²/m is 0.34 eV, as a mean over polarisations (0.52 across c and 0.00 along c). The first transition at that point whose mean Kane energy is 1 eV or more lies 0.34 eV higher.", "Some polarisation reaches 1 per μm at 5.27 eV, and at 5.51 eV all of them do, a spread of 0.24 eV. By axis, it is first reached at 5.36 eV across c and 5.42 eV along c.", "Up to 12 eV, the mean ε₂, smoothed by 0.1 eV, has peaks of 2.5 at 6.8 eV, 2.9 at 8.3 eV and 3.8 at 10.5 eV.", "The order of its spins splits polarisations that the given structure makes alike, so the spread of the onsets is unsure, and the birefringence may owe something to that order.", "The onsets share the error of HSE06's gap. In our tests on crystals other than halides to which it gave 4 to 6 eV, HSE06 missed 14 measured band gaps by 0.4 eV on average, nearly always too narrow, and 28 edges of absorption by as much, either way."]}, "run_times": {"this_property": ["Our DFT code, HSE06 single point with band energies (16 atoms, 30 k-points, bands at 6 k-points, spin-polarised): 11 min on 16 vCPUs (Intel Xeon).", "Our DFT code, r²SCAN single point with independent-particle optics (16 atoms, 162 k-points, 160 bands, k·p interpolation between the k-points, spin-polarised): 2.6 min on 16 vCPUs (Intel Xeon).", "Our DFT code, r²SCAN single point with independent-particle optics (16 atoms, 162 k-points, 1 k-point for the optics, 65 empty bands, spin-polarised): 86 s on 16 vCPUs (Intel Xeon).", "Together these used 3.9 vCPU-hours."]}}